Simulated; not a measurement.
{"material": "amorphous Si₀.₈La₀.₂O₁.₃₈N₀.₃₅ on GaN", "family": "amorphous insulators on GaN and silicon carbide", "design": {"channel": "GaN", "host": "Si", "guest": "La", "share": 0.2, "nitrogen": 0.2}, "what": "one periodic stack of amorphous Si₀.₈La₀.₂O₁.₃₈N₀.₃₅ and GaN(0001), with two interfaces", "formula": "Ga120La9H18N137O69Si36", "method": "Quenched from the melt with the learned potential PET-MAD, and partly relaxed in r²SCAN with the channel's inner planes held. The barriers use this stack's line-up, HSE06 edges for the channel, and dielectric-dependent PBE0 edges for the vibrating glass. The channel is two mirrored halves, whose backs are capped with hydrogen and face each other across a gap.", "check_against_measurements": {"summary": "Barriers for holes were compared with 18 photoemission values from three groups, mostly of simple oxides on GaN. A change of insulator within one group's values was 0.63 eV off, against 1.03 eV for predicting no change, but among the metal oxides alone it was hardly better than predicting no change. Barriers for electrons failed the same check (1.6 eV off, no better than no change), and oxynitrides, the interface's own dipole and the other properties are unchecked.", "properties": {"barrier for holes": {"bar": "missed, with an error in a change of 0.63 eV, where 0.5 was allowed and predicting no change gives 1.03", "least_change_taken_as_resolved": "0.65 eV"}}, "failed": {"barrier for electrons": "an error in a change of 1.63 eV, against a bar of 0.50 and 1.60 for predicting no change"}}, "known_limit": "Against 12 measured cases on GaN and SiC, ten of this method's conduction edges were within about 0.8 eV, as often high as low. MgO's was about 3 eV too low, and that of an oxide of Al and Ti 1.5 eV too high. So a change in the barrier for electrons between insulators was no better than predicting none.", "caveats": ["By our own rule, a cell is partly crystallised if its cations' strongest Bragg peak is over half a perfect crystal's. Glassy ones have 0.15 to 0.4 of it, and some lie between.", "The hybrid's gaps of these glasses can miss those of real films by about 2 eV either way. Silica's is 9.9 eV against a measured 8.9 (Afanas'ev and Stesmans, 2000), and MgO's barriers on GaN are 2.3 eV for holes and 0.1 for electrons, against a measured 1.2 and 2.8 (Supardan and colleagues, 2019)."], "against_photoemission": "This very pair wasn't compared. In the check's SiO₂ on GaN, the barrier for holes is within 0.1 eV of the median of 2 series of measurements (whose values span 1.2 eV). Nitrogen moves the valence edge, and this design may miss by another amount.", "quench_ps": 13.8, "partly_crystallised": false, "strongest_bragg_peak_of_the_cations": 0.235, "barriers_ev": {"electrons": 2.572, "holes": 0.814}, "r2scan_gap_at_one_k_point_ev": 0.106, "largest_force_left_ev_angstrom": 0.101, "structure_from_learned_potential": {"lattice_angstrom": [[9.567, 5.524, 0.0], [-9.567, 5.524, 0.0], [0.0, 0.0, 46.345]], "sites_fractional": [["Ga", 0.9966, 0.4923, 0.6079], ["Ga", 0.1683, 0.8315, 0.6046], ["Ga", 0.0155, 0.9967, 0.6057], ["Ga", 0.1706, 0.3255, 0.6056], ["Ga", 0.3327, 0.6641, 0.6028], ["Ga", 0.3365, 0.1645, 0.6044], ["Ga", 0.5061, 0.5087, 0.606], ["Ga", 0.6704, 0.8361, 0.6023], ["Ga", 0.5005, 0.0018, 0.6041], ["Ga", 0.6642, 0.332, 0.5973], ["Ga", 0.8422, 0.6658, 0.602], ["Ga", 0.838, 0.1673, 0.6063], ["N", 0.1613, 0.6583, 0.5922], ["N", 0.3362, 0.9988, 0.5904], ["N", 0.1723, 0.1644, 0.5906], ["N", 0.3348, 0.4974, 0.5924], ["N", 0.5021, 0.8353, 0.591], ["N", 0.5011, 0.3403, 0.5914], ["N", 0.6742, 0.6702, 0.5915], ["N", 0.8434, 0.0013, 0.5935], ["N", 0.6682, 0.165, 0.5917], ["N", 0.8349, 0.4932, 0.5903], ["N", 0.0054, 0.8322, 0.5894], ["N", 0.0043, 0.3301, 0.5927], ["Ga", 0.1648, 0.6652, 0.5495], ["Ga", 0.3332, 0.9997, 0.5486], ["Ga", 0.167, 0.1664, 0.5488], ["Ga", 0.333, 0.4989, 0.5493], ["Ga", 0.4998, 0.8337, 0.5484], ["Ga", 0.4982, 0.3344, 0.5483], ["Ga", 0.6674, 0.6666, 0.5487], ["Ga", 0.8362, 0.0009, 0.5496], ["Ga", 0.667, 0.1648, 0.5482], ["Ga", 0.8357, 0.5004, 0.5479], ["Ga", 0.0016, 0.8344, 0.5482], ["Ga", 0.0011, 0.3336, 0.5499], ["N", 0.0, 0.5, 0.5356], ["N", 0.1667, 0.8333, 0.5356], ["N", 0.0, 0.0, 0.5356], ["N", 0.1667, 0.3333, 0.5356], ["N", 0.3333, 0.6667, 0.5356], ["N", 0.3333, 0.1667, 0.5356], ["N", 0.5, 0.5, 0.5356], ["N", 0.6667, 0.8333, 0.5356], ["N", 0.5, 0.0, 0.5356], ["N", 0.6667, 0.3333, 0.5356], ["N", 0.8333, 0.6667, 0.5356], ["N", 0.8333, 0.1667, 0.5356], ["Ga", 0.0, 0.5, 0.4933], ["Ga", 0.1667, 0.8333, 0.4933], ["Ga", 0.0, 0.0, 0.4933], ["Ga", 0.1667, 0.3333, 0.4933], ["Ga", 0.3333, 0.6667, 0.4933], ["Ga", 0.3333, 0.1667, 0.4933], ["Ga", 0.5, 0.5, 0.4933], ["Ga", 0.6667, 0.8333, 0.4933], ["Ga", 0.5, 0.0, 0.4933], ["Ga", 0.6667, 0.3333, 0.4933], ["Ga", 0.8333, 0.6667, 0.4933], ["Ga", 0.8333, 0.1667, 0.4933], ["N", 0.1667, 0.6667, 0.4795], ["N", 0.3333, 1.0, 0.4795], ["N", 0.1667, 0.1667, 0.4795], ["N", 0.3333, 0.5, 0.4795], ["N", 0.5, 0.8333, 0.4795], ["N", 0.5, 0.3333, 0.4795], ["N", 0.6667, 0.6667, 0.4795], ["N", 0.8333, 1.0, 0.4795], ["N", 0.6667, 0.1667, 0.4795], ["N", 0.8333, 0.5, 0.4795], ["N", 0.0, 0.8333, 0.4795], ["N", 1.0, 0.3333, 0.4795], ["Ga", 0.1667, 0.6667, 0.4373], ["Ga", 0.3333, 1.0, 0.4373], ["Ga", 0.1667, 0.1667, 0.4373], ["Ga", 0.3333, 0.5, 0.4373], ["Ga", 0.5, 0.8333, 0.4373], ["Ga", 0.5, 0.3333, 0.4373], ["Ga", 0.6667, 0.6667, 0.4373], ["Ga", 0.8333, 1.0, 0.4373], ["Ga", 0.6667, 0.1667, 0.4373], ["Ga", 0.8333, 0.5, 0.4373], ["Ga", 0.0, 0.8333, 0.4373], ["Ga", 1.0, 0.3333, 0.4373], ["N", 0.0, 0.5, 0.4235], ["N", 0.1667, 0.8333, 0.4235], ["N", 0.0, 0.0, 0.4235], ["N", 0.1667, 0.3333, 0.4235], ["N", 0.3333, 0.6667, 0.4235], ["N", 0.3333, 0.1667, 0.4235], ["N", 0.5, 0.5, 0.4235], ["N", 0.6667, 0.8333, 0.4235], ["N", 0.5, 0.0, 0.4235], ["N", 0.6667, 0.3333, 0.4235], ["N", 0.8333, 0.6667, 0.4235], ["N", 0.8333, 0.1667, 0.4235], ["Ga", 0.0, 0.5, 0.3812], ["Ga", 0.1667, 0.8333, 0.3812], ["Ga", 0.0, 0.0, 0.3812], ["Ga", 0.1667, 0.3333, 0.3812], ["Ga", 0.3333, 0.6667, 0.3812], ["Ga", 0.3333, 0.1667, 0.3812], ["Ga", 0.5, 0.5, 0.3812], ["Ga", 0.6667, 0.8333, 0.3812], ["Ga", 0.5, 0.0, 0.3812], ["Ga", 0.6667, 0.3333, 0.3812], ["Ga", 0.8333, 0.6667, 0.3812], ["Ga", 0.8333, 0.1667, 0.3812], ["N", 0.1667, 0.6667, 0.3674], ["N", 0.3333, 1.0, 0.3674], ["N", 0.1667, 0.1667, 0.3674], ["N", 0.3333, 0.5, 0.3674], ["N", 0.5, 0.8333, 0.3674], ["N", 0.5, 0.3333, 0.3674], ["N", 0.6667, 0.6667, 0.3674], ["N", 0.8333, 1.0, 0.3674], ["N", 0.6667, 0.1667, 0.3674], ["N", 0.8333, 0.5, 0.3674], ["N", 0.0, 0.8333, 0.3674], ["N", 1.0, 0.3333, 0.3674], ["H", 0.3333, 1.0, 0.3454], ["H", 0.1667, 0.1667, 0.3454], ["H", 0.3333, 0.5, 0.3454], ["H", 0.5, 0.8333, 0.3454], ["H", 0.6667, 0.6667, 0.3454], ["H", 0.6667, 0.1667, 0.3454], ["H", 0.8333, 0.5, 0.3454], ["H", 0.0, 0.8333, 0.3454], ["H", 1.0, 0.3333, 0.3454], ["Ga", 0.0045, 0.5025, 0.9998], ["Ga", 0.1714, 0.8313, 0.0027], ["Ga", 0.998, 0.0, 0.0039], ["Ga", 0.1547, 0.326, 0.995], ["Ga", 0.3255, 0.6596, 0.9993], ["Ga", 0.3331, 0.1724, 0.0025], ["Ga", 0.4972, 0.4991, 0.9984], ["Ga", 0.659, 0.8347, 0.0024], ["Ga", 0.4932, 0.0054, 0.0033], ["Ga", 0.6685, 0.3378, 0.0015], ["Ga", 0.8318, 0.6657, 0.9995], ["Ga", 0.8276, 0.1691, 0.0007], ["N", 0.1678, 0.665, 0.016], ["N", 0.3298, 0.0049, 0.0158], ["N", 0.1622, 0.1663, 0.0135], ["N", 0.3252, 0.4897, 0.0121], ["N", 0.4938, 0.8354, 0.0131], ["N", 0.5009, 0.3379, 0.0148], ["N", 0.6632, 0.6696, 0.0127], ["N", 0.8296, 0.9991, 0.0126], ["N", 0.6631, 0.1687, 0.0151], ["N", 0.8385, 0.5042, 0.0141], ["N", 0.0003, 0.8333, 0.012], ["N", 0.9959, 0.3305, 0.0131], ["Ga", 0.1669, 0.6653, 0.057], ["Ga", 0.3331, 0.0009, 0.0574], ["Ga", 0.1671, 0.1686, 0.0563], ["Ga", 0.3317, 0.4974, 0.0548], ["Ga", 0.4978, 0.8326, 0.0564], ["Ga", 0.5007, 0.3346, 0.0565], ["Ga", 0.6655, 0.6657, 0.056], ["Ga", 0.8326, 0.0004, 0.0568], ["Ga", 0.6668, 0.1678, 0.0569], ["Ga", 0.835, 0.5003, 0.0561], ["Ga", 0.9999, 0.8322, 0.0564], ["Ga", 0.0009, 0.3338, 0.0555], ["N", 0.0, 0.5, 0.0698], ["N", 0.1667, 0.8333, 0.0698], ["N", 0.0, 0.0, 0.0698], ["N", 0.1667, 0.3333, 0.0698], ["N", 0.3333, 0.6667, 0.0698], ["N", 0.3333, 0.1667, 0.0698], ["N", 0.5, 0.5, 0.0698], ["N", 0.6667, 0.8333, 0.0698], ["N", 0.5, 0.0, 0.0698], ["N", 0.6667, 0.3333, 0.0698], ["N", 0.8333, 0.6667, 0.0698], ["N", 0.8333, 0.1667, 0.0698], ["Ga", 0.0, 0.5, 0.1121], ["Ga", 0.1667, 0.8333, 0.1121], ["Ga", 0.0, 0.0, 0.1121], ["Ga", 0.1667, 0.3333, 0.1121], ["Ga", 0.3333, 0.6667, 0.1121], ["Ga", 0.3333, 0.1667, 0.1121], ["Ga", 0.5, 0.5, 0.1121], ["Ga", 0.6667, 0.8333, 0.1121], ["Ga", 0.5, 0.0, 0.1121], ["Ga", 0.6667, 0.3333, 0.1121], ["Ga", 0.8333, 0.6667, 0.1121], ["Ga", 0.8333, 0.1667, 0.1121], ["N", 0.1667, 0.6667, 0.1259], ["N", 0.3333, 1.0, 0.1259], ["N", 0.1667, 0.1667, 0.1259], ["N", 0.3333, 0.5, 0.1259], ["N", 0.5, 0.8333, 0.1259], ["N", 0.5, 0.3333, 0.1259], ["N", 0.6667, 0.6667, 0.1259], ["N", 0.8333, 1.0, 0.1259], ["N", 0.6667, 0.1667, 0.1259], ["N", 0.8333, 0.5, 0.1259], ["N", 0.0, 0.8333, 0.1259], ["N", 1.0, 0.3333, 0.1259], ["Ga", 0.1667, 0.6667, 0.1681], ["Ga", 0.3333, 1.0, 0.1681], ["Ga", 0.1667, 0.1667, 0.1681], ["Ga", 0.3333, 0.5, 0.1681], ["Ga", 0.5, 0.8333, 0.1681], ["Ga", 0.5, 0.3333, 0.1681], ["Ga", 0.6667, 0.6667, 0.1681], ["Ga", 0.8333, 1.0, 0.1681], ["Ga", 0.6667, 0.1667, 0.1681], ["Ga", 0.8333, 0.5, 0.1681], ["Ga", 0.0, 0.8333, 0.1681], ["Ga", 1.0, 0.3333, 0.1681], ["N", 0.0, 0.5, 0.1819], ["N", 0.1667, 0.8333, 0.1819], ["N", 0.0, 0.0, 0.1819], ["N", 0.1667, 0.3333, 0.1819], ["N", 0.3333, 0.6667, 0.1819], ["N", 0.3333, 0.1667, 0.1819], ["N", 0.5, 0.5, 0.1819], ["N", 0.6667, 0.8333, 0.1819], ["N", 0.5, 0.0, 0.1819], ["N", 0.6667, 0.3333, 0.1819], ["N", 0.8333, 0.6667, 0.1819], ["N", 0.8333, 0.1667, 0.1819], ["Ga", 0.0, 0.5, 0.2242], ["Ga", 0.1667, 0.8333, 0.2242], ["Ga", 0.0, 0.0, 0.2242], ["Ga", 0.1667, 0.3333, 0.2242], ["Ga", 0.3333, 0.6667, 0.2242], ["Ga", 0.3333, 0.1667, 0.2242], ["Ga", 0.5, 0.5, 0.2242], ["Ga", 0.6667, 0.8333, 0.2242], ["Ga", 0.5, 0.0, 0.2242], ["Ga", 0.6667, 0.3333, 0.2242], ["Ga", 0.8333, 0.6667, 0.2242], ["Ga", 0.8333, 0.1667, 0.2242], ["N", 0.1667, 0.6667, 0.238], ["N", 0.3333, 1.0, 0.238], ["N", 0.1667, 0.1667, 0.238], ["N", 0.3333, 0.5, 0.238], ["N", 0.5, 0.8333, 0.238], ["N", 0.5, 0.3333, 0.238], ["N", 0.6667, 0.6667, 0.238], ["N", 0.8333, 1.0, 0.238], ["N", 0.6667, 0.1667, 0.238], ["N", 0.8333, 0.5, 0.238], ["N", 0.0, 0.8333, 0.238], ["N", 1.0, 0.3333, 0.238], ["H", 0.3333, 1.0, 0.26], ["H", 0.1667, 0.1667, 0.26], ["H", 0.3333, 0.5, 0.26], ["H", 0.5, 0.8333, 0.26], ["H", 0.6667, 0.6667, 0.26], ["H", 0.6667, 0.1667, 0.26], ["H", 0.8333, 0.5, 0.26], ["H", 0.0, 0.8333, 0.26], ["H", 1.0, 0.3333, 0.26], ["O", 0.7872, 0.1458, 0.9619], ["O", 0.4403, 0.4645, 0.7624], ["N", 0.5936, 0.8214, 0.7847], ["O", 0.9091, 0.6569, 0.6373], ["O", 0.9474, 0.9873, 0.7855], ["O", 0.7752, 0.7433, 0.6709], ["La", 0.3108, 0.206, 0.7423], ["O", 0.0195, 0.7952, 0.6851], ["N", 0.6991, 0.1892, 0.755], ["O", 0.3846, 0.6402, 0.9629], ["Si", 0.4272, 0.7986, 0.79], ["N", 0.9039, 0.5868, 0.8737], ["N", 0.2891, 0.0159, 0.6886], ["O", 0.3569, 0.6905, 0.6432], ["O", 0.0847, 0.529, 0.964], ["O", 0.2495, 0.832, 0.968], ["O", 0.3356, 0.7945, 0.6901], ["Si", 0.2502, 0.8289, 0.9339], ["O", 0.535, 0.4928, 0.9581], ["La", 0.6035, 0.6898, 0.7461], ["N", 0.1864, 0.8119, 0.8611], ["N", 0.742, 0.2962, 0.8829], ["O", 0.1956, 0.291, 0.6442], ["O", 0.12, 0.9683, 0.7509], ["Si", 0.9455, 0.9488, 0.9091], ["O", 0.4655, 0.0925, 0.8678], ["N", 0.5145, 0.2804, 0.777], ["Si", 0.5796, 0.1648, 0.8921], ["O", 0.3533, 0.6954, 0.7604], ["Si", 0.3792, 0.431, 0.8485], ["O", 0.1042, 0.9844, 0.64], ["La", 0.1787, 0.8323, 0.8129], ["O", 0.7877, 0.9034, 0.8956], ["N", 0.1113, 0.7022, 0.9173], ["Si", 0.8167, 0.6118, 0.7915], ["Si", 0.7135, 0.3699, 0.6994], ["O", 0.976, 0.4418, 0.6474], ["N", 0.8155, 0.4605, 0.7811], ["O", 0.2411, 0.4487, 0.8393], ["O", 0.3481, 0.1826, 0.9627], ["Si", 0.6814, 0.0048, 0.661], ["O", 0.5567, 0.8747, 0.8657], ["O", 0.1654, 0.5503, 0.7213], ["O", 0.5294, 0.5659, 0.6446], ["O", 0.3848, 0.8156, 0.9228], ["O", 0.4111, 0.3687, 0.8196], ["Si", 0.3559, 0.827, 0.6558], ["O", 0.0774, 0.1172, 0.9044], ["Si", 0.0494, 0.7348, 0.8851], ["Si", 0.8903, 0.0179, 0.7079], ["La", 0.288, 0.5337, 0.686], ["N", 0.04, 0.0586, 0.6876], ["O", 0.7419, 0.9805, 0.6914], ["La", 0.763, 0.0312, 0.8049], ["O", 0.1887, 0.2208, 0.7777], ["O", 0.2915, 0.988, 0.9239], ["Si", 0.9689, 0.4594, 0.7813], ["N", 0.8267, 0.3062, 0.7001], ["Si", 0.4715, 0.746, 0.9374], ["O", 0.6227, 0.0647, 0.912], ["Si", 0.8174, 0.4614, 0.8977], ["Si", 0.1409, 0.2305, 0.6765], ["Si", 0.9112, 0.306, 0.6682], ["Si", 0.616, 0.7019, 0.6644], ["Si", 0.7194, 0.938, 0.8678], ["O", 0.9147, 0.4419, 0.9213], ["O", 0.0029, 0.3492, 0.8643], ["La", 0.3402, 0.7005, 0.8704], ["O", 0.7011, 0.4966, 0.9133], ["Si", 0.6837, 0.4997, 0.9489], ["O", 0.5047, 0.5835, 0.8556], ["Si", 0.445, 0.1163, 0.6675], ["Si", 0.2033, 0.6594, 0.7466], ["Si", 0.646, 0.0458, 0.9456], ["Si", 0.0753, 0.3509, 0.8344], ["Si", 0.8501, 0.2474, 0.7337], ["O", 0.7722, 0.8854, 0.8398], ["N", 0.5117, 0.9944, 0.6538], ["O", 0.6788, 0.3621, 0.9623], ["O", 0.5119, 0.0595, 0.9607], ["Si", 0.0977, 0.1145, 0.8023], ["O", 0.9139, 0.2045, 0.9127], ["O", 0.1885, 0.5098, 0.9119], ["O", 0.4111, 0.178, 0.6401], ["N", 0.9954, 0.8538, 0.8911], ["Si", 0.0128, 0.1677, 0.9335], ["O", 0.5331, 0.6821, 0.6942], ["La", 0.2452, 0.0665, 0.8733], ["O", 0.2739, 0.312, 0.698], ["O", 0.011, 0.4114, 0.8105], ["Si", 0.5538, 0.0178, 0.7563], ["O", 0.0304, 0.1928, 0.8223], ["O", 0.6726, 0.3979, 0.731], ["O", 0.3302, 0.7274, 0.8175], ["O", 0.4933, 0.6618, 0.9122], ["O", 0.2101, 0.8026, 0.735], ["O", 0.4705, 0.0106, 0.7255], ["O", 0.6097, 0.8835, 0.9525], ["O", 0.9159, 0.6978, 0.8173], ["Si", 0.8654, 0.2431, 0.883], ["O", 0.8636, 0.8904, 0.7293], ["Si", 0.0782, 0.5388, 0.9296], ["O", 0.7946, 0.1062, 0.8614], ["Si", 0.4987, 0.4145, 0.7898], ["N", 0.4447, 0.9595, 0.7847], ["O", 0.5059, 0.2199, 0.9164], ["O", 0.966, 0.3621, 0.7552], ["O", 0.9112, 0.1428, 0.7292], ["O", 0.6479, 0.8512, 0.645], ["Si", 0.9592, 0.8959, 0.7577], ["La", 0.335, 0.4189, 0.9247], ["La", 0.7569, 0.6795, 0.8611], ["O", 0.5701, 0.2488, 0.6842], ["O", 0.8123, 0.6461, 0.9604], ["O", 0.2336, 0.8402, 0.6416], ["O", 0.7886, 0.5217, 0.6842], ["O", 0.3323, 0.3227, 0.875], ["N", 0.1317, 0.2824, 0.9553], ["N", 0.64, 0.9187, 0.7583], ["Si", 0.3185, 0.9054, 0.7115], ["O", 0.1624, 0.0426, 0.8222], ["O", 0.0928, 0.6183, 0.7736], ["Si", 0.1131, 0.9577, 0.6742], ["O", 0.9291, 0.9948, 0.943], ["Si", 0.8758, 0.6749, 0.6697], ["N", 0.809, 0.1578, 0.6473], ["Si", 0.4168, 0.1184, 0.9427], ["Si", 0.6691, 0.3273, 0.7633], ["O", 0.8588, 0.7262, 0.7642], ["O", 0.0449, 0.3032, 0.6828], ["O", 0.6517, 0.5617, 0.7973]]}, "structure_after_r2scan": {"lattice_angstrom": [[9.567, 5.524, 0.0], [-9.567, 5.524, 0.0], [0.0, 0.0, 46.345]], "sites_fractional": [["Ga", 0.9931, 0.4902, 0.6078], ["Ga", 0.1678, 0.8315, 0.6042], ["Ga", 0.0124, 0.9948, 0.6062], ["Ga", 0.1675, 0.324, 0.6061], ["Ga", 0.3325, 0.6645, 0.6026], ["Ga", 0.3405, 0.1691, 0.6042], ["Ga", 0.5049, 0.5042, 0.6061], ["Ga", 0.6686, 0.8348, 0.6026], ["Ga", 0.5038, 0.0059, 0.6026], ["Ga", 0.6698, 0.3372, 0.6134], ["Ga", 0.8395, 0.6625, 0.6019], ["Ga", 0.8328, 0.1654, 0.6062], ["N", 0.1617, 0.6586, 0.5922], ["N", 0.3358, 0.9995, 0.5905], ["N", 0.1704, 0.1632, 0.5913], ["N", 0.3325, 0.4965, 0.5927], ["N", 0.5012, 0.8345, 0.5909], ["N", 0.5024, 0.3397, 0.592], ["N", 0.6717, 0.6698, 0.5915], ["N", 0.8418, 0.9993, 0.5936], ["N", 0.6701, 0.1649, 0.5912], ["N", 0.8363, 0.4949, 0.5908], ["N", 0.0051, 0.832, 0.5897], ["N", 0.0026, 0.3286, 0.5928], ["Ga", 0.1638, 0.6645, 0.5497], ["Ga", 0.3335, 0.0003, 0.5487], ["Ga", 0.1675, 0.1664, 0.5494], ["Ga", 0.3332, 0.4981, 0.5497], ["Ga", 0.5001, 0.8344, 0.5485], ["Ga", 0.502, 0.3348, 0.5503], ["Ga", 0.6671, 0.6661, 0.549], ["Ga", 0.8358, 0.0014, 0.55], ["Ga", 0.6675, 0.1684, 0.5497], ["Ga", 0.8332, 0.4972, 0.5497], ["Ga", 0.0008, 0.8336, 0.5485], ["Ga", 0.0004, 0.3334, 0.5502], ["N", 0.0, 0.5, 0.5356], ["N", 0.1667, 0.8333, 0.5356], ["N", 0.0, 0.0, 0.5356], ["N", 0.1667, 0.3333, 0.5356], ["N", 0.3333, 0.6667, 0.5356], ["N", 0.3333, 0.1667, 0.5356], ["N", 0.5, 0.5, 0.5356], ["N", 0.6667, 0.8333, 0.5356], ["N", 0.5, 0.0, 0.5356], ["N", 0.6667, 0.3333, 0.5356], ["N", 0.8333, 0.6667, 0.5356], ["N", 0.8333, 0.1667, 0.5356], ["Ga", 0.0, 0.5, 0.4933], ["Ga", 0.1667, 0.8333, 0.4933], ["Ga", 0.0, 0.0, 0.4933], ["Ga", 0.1667, 0.3333, 0.4933], ["Ga", 0.3333, 0.6667, 0.4933], ["Ga", 0.3333, 0.1667, 0.4933], ["Ga", 0.5, 0.5, 0.4933], ["Ga", 0.6667, 0.8333, 0.4933], ["Ga", 0.5, 0.0, 0.4933], ["Ga", 0.6667, 0.3333, 0.4933], ["Ga", 0.8333, 0.6667, 0.4933], ["Ga", 0.8333, 0.1667, 0.4933], ["N", 0.1667, 0.6667, 0.4795], ["N", 0.3333, 1.0, 0.4795], ["N", 0.1667, 0.1667, 0.4795], ["N", 0.3333, 0.5, 0.4795], ["N", 0.5, 0.8333, 0.4795], ["N", 0.5, 0.3333, 0.4795], ["N", 0.6667, 0.6667, 0.4795], ["N", 0.8333, 1.0, 0.4795], ["N", 0.6667, 0.1667, 0.4795], ["N", 0.8333, 0.5, 0.4795], ["N", 0.0, 0.8333, 0.4795], ["N", 1.0, 0.3333, 0.4795], ["Ga", 0.1667, 0.6667, 0.4373], ["Ga", 0.3333, 1.0, 0.4373], ["Ga", 0.1667, 0.1667, 0.4373], ["Ga", 0.3333, 0.5, 0.4373], ["Ga", 0.5, 0.8333, 0.4373], ["Ga", 0.5, 0.3333, 0.4373], ["Ga", 0.6667, 0.6667, 0.4373], ["Ga", 0.8333, 1.0, 0.4373], ["Ga", 0.6667, 0.1667, 0.4373], ["Ga", 0.8333, 0.5, 0.4373], ["Ga", 0.0, 0.8333, 0.4373], ["Ga", 1.0, 0.3333, 0.4373], ["N", 0.0, 0.5, 0.4235], ["N", 0.1667, 0.8333, 0.4235], ["N", 0.0, 0.0, 0.4235], ["N", 0.1667, 0.3333, 0.4235], ["N", 0.3333, 0.6667, 0.4235], ["N", 0.3333, 0.1667, 0.4235], ["N", 0.5, 0.5, 0.4235], ["N", 0.6667, 0.8333, 0.4235], ["N", 0.5, 0.0, 0.4235], ["N", 0.6667, 0.3333, 0.4235], ["N", 0.8333, 0.6667, 0.4235], ["N", 0.8333, 0.1667, 0.4235], ["Ga", 0.0, 0.5, 0.3812], ["Ga", 0.1667, 0.8333, 0.3812], ["Ga", 0.0, 0.0, 0.3812], ["Ga", 0.1667, 0.3333, 0.3812], ["Ga", 0.3333, 0.6667, 0.3812], ["Ga", 0.3333, 0.1667, 0.3812], ["Ga", 0.5, 0.5, 0.3812], ["Ga", 0.6667, 0.8333, 0.3812], ["Ga", 0.5, 0.0, 0.3812], ["Ga", 0.6667, 0.3333, 0.3812], ["Ga", 0.8333, 0.6667, 0.3812], ["Ga", 0.8333, 0.1667, 0.3812], ["N", 0.1667, 0.6667, 0.3674], ["N", 0.3333, 1.0, 0.3674], ["N", 0.1667, 0.1667, 0.3674], ["N", 0.3333, 0.5, 0.3674], ["N", 0.5, 0.8333, 0.3674], ["N", 0.5, 0.3333, 0.3674], ["N", 0.6667, 0.6667, 0.3674], ["N", 0.8333, 1.0, 0.3674], ["N", 0.6667, 0.1667, 0.3674], ["N", 0.8333, 0.5, 0.3674], ["N", 0.0, 0.8333, 0.3674], ["N", 1.0, 0.3333, 0.3674], ["H", 0.3333, 1.0, 0.3454], ["H", 0.1667, 0.1667, 0.3454], ["H", 0.3333, 0.5, 0.3454], ["H", 0.5, 0.8333, 0.3454], ["H", 0.6667, 0.6667, 0.3454], ["H", 0.6667, 0.1667, 0.3454], ["H", 0.8333, 0.5, 0.3454], ["H", 0.0, 0.8333, 0.3454], ["H", 1.0, 0.3333, 0.3454], ["Ga", 0.0041, 0.5038, 0.9993], ["Ga", 0.1706, 0.8323, 0.0024], ["Ga", 0.997, 0.0016, 0.001], ["Ga", 0.1551, 0.3279, 0.995], ["Ga", 0.3251, 0.661, 0.9994], ["Ga", 0.3324, 0.1729, 0.0026], ["Ga", 0.4964, 0.5, 0.9984], ["Ga", 0.6582, 0.8362, 0.0009], ["Ga", 0.4923, 0.0059, 0.003], ["Ga", 0.6676, 0.3384, 0.0016], ["Ga", 0.8306, 0.6661, 0.9994], ["Ga", 0.8272, 0.1702, 0.0009], ["N", 0.1671, 0.6661, 0.016], ["N", 0.3296, 0.0054, 0.016], ["N", 0.1607, 0.1659, 0.0134], ["N", 0.3254, 0.4912, 0.0125], ["N", 0.4942, 0.8371, 0.0134], ["N", 0.5003, 0.3388, 0.015], ["N", 0.6625, 0.6713, 0.0126], ["N", 0.8295, 0.9996, 0.0125], ["N", 0.6621, 0.1691, 0.0153], ["N", 0.8384, 0.505, 0.0143], ["N", 0.9995, 0.835, 0.0116], ["N", 0.9955, 0.3322, 0.0132], ["Ga", 0.1668, 0.6655, 0.0568], ["Ga", 0.333, 0.001, 0.0573], ["Ga", 0.1661, 0.1679, 0.0558], ["Ga", 0.3317, 0.4974, 0.0548], ["Ga", 0.4982, 0.833, 0.0561], ["Ga", 0.5005, 0.3347, 0.0564], ["Ga", 0.6653, 0.6663, 0.0556], ["Ga", 0.8327, 0.0001, 0.0561], ["Ga", 0.6665, 0.1677, 0.0568], ["Ga", 0.8352, 0.5006, 0.0559], ["Ga", 0.9998, 0.8332, 0.0557], ["Ga", 0.0009, 0.3342, 0.0553], ["N", 0.0, 0.5, 0.0698], ["N", 0.1667, 0.8333, 0.0698], ["N", 0.0, 0.0, 0.0698], ["N", 0.1667, 0.3333, 0.0698], ["N", 0.3333, 0.6667, 0.0698], ["N", 0.3333, 0.1667, 0.0698], ["N", 0.5, 0.5, 0.0698], ["N", 0.6667, 0.8333, 0.0698], ["N", 0.5, 0.0, 0.0698], ["N", 0.6667, 0.3333, 0.0698], ["N", 0.8333, 0.6667, 0.0698], ["N", 0.8333, 0.1667, 0.0698], ["Ga", 0.0, 0.5, 0.1121], ["Ga", 0.1667, 0.8333, 0.1121], ["Ga", 0.0, 0.0, 0.1121], ["Ga", 0.1667, 0.3333, 0.1121], ["Ga", 0.3333, 0.6667, 0.1121], ["Ga", 0.3333, 0.1667, 0.1121], ["Ga", 0.5, 0.5, 0.1121], ["Ga", 0.6667, 0.8333, 0.1121], ["Ga", 0.5, 0.0, 0.1121], ["Ga", 0.6667, 0.3333, 0.1121], ["Ga", 0.8333, 0.6667, 0.1121], ["Ga", 0.8333, 0.1667, 0.1121], ["N", 0.1667, 0.6667, 0.1259], ["N", 0.3333, 1.0, 0.1259], ["N", 0.1667, 0.1667, 0.1259], ["N", 0.3333, 0.5, 0.1259], ["N", 0.5, 0.8333, 0.1259], ["N", 0.5, 0.3333, 0.1259], ["N", 0.6667, 0.6667, 0.1259], ["N", 0.8333, 1.0, 0.1259], ["N", 0.6667, 0.1667, 0.1259], ["N", 0.8333, 0.5, 0.1259], ["N", 0.0, 0.8333, 0.1259], ["N", 1.0, 0.3333, 0.1259], ["Ga", 0.1667, 0.6667, 0.1681], ["Ga", 0.3333, 1.0, 0.1681], ["Ga", 0.1667, 0.1667, 0.1681], ["Ga", 0.3333, 0.5, 0.1681], ["Ga", 0.5, 0.8333, 0.1681], ["Ga", 0.5, 0.3333, 0.1681], ["Ga", 0.6667, 0.6667, 0.1681], ["Ga", 0.8333, 1.0, 0.1681], ["Ga", 0.6667, 0.1667, 0.1681], ["Ga", 0.8333, 0.5, 0.1681], ["Ga", 0.0, 0.8333, 0.1681], ["Ga", 1.0, 0.3333, 0.1681], ["N", 0.0, 0.5, 0.1819], ["N", 0.1667, 0.8333, 0.1819], ["N", 0.0, 0.0, 0.1819], ["N", 0.1667, 0.3333, 0.1819], ["N", 0.3333, 0.6667, 0.1819], ["N", 0.3333, 0.1667, 0.1819], ["N", 0.5, 0.5, 0.1819], ["N", 0.6667, 0.8333, 0.1819], ["N", 0.5, 0.0, 0.1819], ["N", 0.6667, 0.3333, 0.1819], ["N", 0.8333, 0.6667, 0.1819], ["N", 0.8333, 0.1667, 0.1819], ["Ga", 0.0, 0.5, 0.2242], ["Ga", 0.1667, 0.8333, 0.2242], ["Ga", 0.0, 0.0, 0.2242], ["Ga", 0.1667, 0.3333, 0.2242], ["Ga", 0.3333, 0.6667, 0.2242], ["Ga", 0.3333, 0.1667, 0.2242], ["Ga", 0.5, 0.5, 0.2242], ["Ga", 0.6667, 0.8333, 0.2242], ["Ga", 0.5, 0.0, 0.2242], ["Ga", 0.6667, 0.3333, 0.2242], ["Ga", 0.8333, 0.6667, 0.2242], ["Ga", 0.8333, 0.1667, 0.2242], ["N", 0.1667, 0.6667, 0.238], ["N", 0.3333, 1.0, 0.238], ["N", 0.1667, 0.1667, 0.238], ["N", 0.3333, 0.5, 0.238], ["N", 0.5, 0.8333, 0.238], ["N", 0.5, 0.3333, 0.238], ["N", 0.6667, 0.6667, 0.238], ["N", 0.8333, 1.0, 0.238], ["N", 0.6667, 0.1667, 0.238], ["N", 0.8333, 0.5, 0.238], ["N", 0.0, 0.8333, 0.238], ["N", 1.0, 0.3333, 0.238], ["H", 0.3333, 1.0, 0.26], ["H", 0.1667, 0.1667, 0.26], ["H", 0.3333, 0.5, 0.26], ["H", 0.5, 0.8333, 0.26], ["H", 0.6667, 0.6667, 0.26], ["H", 0.6667, 0.1667, 0.26], ["H", 0.8333, 0.5, 0.26], ["H", 0.0, 0.8333, 0.26], ["H", 1.0, 0.3333, 0.26], ["O", 0.7864, 0.1475, 0.9625], ["O", 0.4453, 0.4751, 0.7646], ["N", 0.5852, 0.8177, 0.7861], ["O", 0.8888, 0.6679, 0.6391], ["O", 0.934, 0.9847, 0.7865], ["O", 0.7499, 0.7336, 0.6771], ["La", 0.2997, 0.2045, 0.7417], ["O", 0.0023, 0.7917, 0.6874], ["N", 0.6872, 0.1861, 0.7553], ["O", 0.3897, 0.6446, 0.964], ["Si", 0.4192, 0.7946, 0.7904], ["N", 0.8991, 0.5924, 0.8744], ["N", 0.2739, 0.0114, 0.6904], ["O", 0.3522, 0.6975, 0.6427], ["O", 0.086, 0.5342, 0.9639], ["O", 0.2485, 0.8349, 0.9679], ["O", 0.3198, 0.7911, 0.6898], ["Si", 0.2503, 0.8314, 0.9336], ["O", 0.5314, 0.4898, 0.9587], ["La", 0.5872, 0.6933, 0.7439], ["N", 0.1822, 0.8149, 0.8604], ["N", 0.7415, 0.2993, 0.8836], ["O", 0.179, 0.2943, 0.6458], ["O", 0.1059, 0.9558, 0.7547], ["Si", 0.9467, 0.9532, 0.9099], ["O", 0.4651, 0.0956, 0.8681], ["N", 0.5047, 0.2782, 0.7776], ["Si", 0.5792, 0.1678, 0.8923], ["O", 0.3458, 0.693, 0.7609], ["Si", 0.3683, 0.4278, 0.8482], ["O", 0.0806, 0.9788, 0.6422], ["La", 0.1746, 0.8353, 0.8109], ["O", 0.789, 0.9115, 0.898], ["N", 0.1122, 0.7059, 0.9169], ["Si", 0.8071, 0.607, 0.7918], ["Si", 0.6982, 0.3653, 0.6991], ["O", 0.9861, 0.4434, 0.6484], ["N", 0.8061, 0.4575, 0.7812], ["O", 0.232, 0.4467, 0.8389], ["O", 0.3474, 0.1803, 0.9633], ["Si", 0.6729, 0.0048, 0.6616], ["O", 0.5565, 0.8731, 0.868], ["O", 0.1609, 0.5458, 0.7217], ["O", 0.5202, 0.5673, 0.6444], ["O", 0.386, 0.8175, 0.9238], ["O", 0.399, 0.3606, 0.8202], ["Si", 0.3479, 0.8311, 0.6557], ["O", 0.0765, 0.1227, 0.9051], ["Si", 0.047, 0.7399, 0.8846], ["Si", 0.8781, 0.016, 0.7089], ["La", 0.2601, 0.5277, 0.6822], ["N", 0.0309, 0.057, 0.6904], ["O", 0.729, 0.978, 0.6926], ["La", 0.7497, 0.0309, 0.8052], ["O", 0.1794, 0.2181, 0.7779], ["O", 0.2929, 0.9904, 0.9238], ["Si", 0.9589, 0.4558, 0.7808], ["N", 0.8092, 0.2988, 0.6997], ["Si", 0.4728, 0.7477, 0.9377], ["O", 0.6217, 0.0674, 0.9125], ["Si", 0.8147, 0.4651, 0.8979], ["Si", 0.1276, 0.2271, 0.6779], ["Si", 0.9009, 0.3025, 0.668], ["Si", 0.5982, 0.6989, 0.6653], ["Si", 0.7198, 0.9386, 0.8694], ["O", 0.9127, 0.4485, 0.9219], ["O", 0.9993, 0.3506, 0.8645], ["La", 0.335, 0.7045, 0.8694], ["O", 0.695, 0.4944, 0.9137], ["Si", 0.6804, 0.4987, 0.9489], ["O", 0.4938, 0.5793, 0.8561], ["Si", 0.4296, 0.1155, 0.6681], ["Si", 0.1964, 0.6551, 0.7466], ["Si", 0.6464, 0.0484, 0.9457], ["Si", 0.0661, 0.3485, 0.8338], ["Si", 0.8363, 0.2441, 0.7333], ["O", 0.7725, 0.8866, 0.8416], ["N", 0.5034, 0.9974, 0.6553], ["O", 0.6785, 0.3634, 0.9629], ["O", 0.5122, 0.0613, 0.9611], ["Si", 0.0857, 0.1106, 0.8021], ["O", 0.9134, 0.2105, 0.9138], ["O", 0.1875, 0.5119, 0.912], ["O", 0.3738, 0.1672, 0.6427], ["N", 0.0018, 0.8631, 0.8923], ["Si", 0.0146, 0.1736, 0.9338], ["O", 0.5038, 0.6768, 0.6935], ["La", 0.2404, 0.0658, 0.8721], ["O", 0.2617, 0.3125, 0.699], ["O", 0.9967, 0.4045, 0.8104], ["Si", 0.543, 0.0146, 0.7569], ["O", 0.0215, 0.1897, 0.8229], ["O", 0.6629, 0.3959, 0.7313], ["O", 0.3216, 0.7242, 0.818], ["O", 0.4962, 0.6617, 0.9135], ["O", 0.1999, 0.7973, 0.7357], ["O", 0.4578, 0.002, 0.7263], ["O", 0.6109, 0.886, 0.9535], ["O", 0.9146, 0.697, 0.8164], ["Si", 0.864, 0.2453, 0.8834], ["O", 0.8515, 0.8891, 0.7307], ["Si", 0.0772, 0.5427, 0.9291], ["O", 0.791, 0.1062, 0.8629], ["Si", 0.4934, 0.4129, 0.7912], ["N", 0.434, 0.9546, 0.7854], ["O", 0.5074, 0.2234, 0.917], ["O", 0.9542, 0.3599, 0.7544], ["O", 0.8953, 0.1372, 0.7308], ["O", 0.641, 0.8508, 0.6458], ["Si", 0.9433, 0.8899, 0.759], ["La", 0.3358, 0.4218, 0.9231], ["La", 0.7464, 0.672, 0.857], ["O", 0.5459, 0.2465, 0.6866], ["O", 0.8088, 0.6453, 0.9606], ["O", 0.2222, 0.8412, 0.6421], ["O", 0.7794, 0.5184, 0.6851], ["O", 0.3228, 0.3214, 0.8752], ["N", 0.1342, 0.2865, 0.9559], ["N", 0.6328, 0.9198, 0.7607], ["Si", 0.3054, 0.9004, 0.7119], ["O", 0.1516, 0.0401, 0.8223], ["O", 0.0865, 0.6136, 0.774], ["Si", 0.0979, 0.9527, 0.6756], ["O", 0.9354, 0.0008, 0.9449], ["Si", 0.8571, 0.674, 0.6718], ["N", 0.8052, 0.153, 0.6475], ["Si", 0.417, 0.1196, 0.9426], ["Si", 0.6583, 0.3246, 0.7631], ["O", 0.8349, 0.7202, 0.7653], ["O", 0.0266, 0.2934, 0.6854], ["O", 0.6466, 0.5503, 0.8033]]}, "definitions": "The barrier for holes is the channel's valence edge less the insulator's, and that for electrons is the insulator's conduction edge less the channel's. By our own rule, the glass's valence edge passes over one filled level for every 20 anions, which in oxides usually puts it 0.2 to 0.7 eV under the highest, and with nitrogen can put it further. Its conduction edge passes over up to as many empty levels that are spread over fewer than ten atoms.", "run_times": ["r²SCAN and HSE06 on the channel's crystal (4 atoms): 11 s on 16 vCPUs (Intel Xeon).", "melt, quench and vibrations of the glass with PET-MAD, 6 runs (109 atoms): 843 to 1,256 s each on 4 vCPUs (Intel Xeon).", "r²SCAN relaxation of the glass in the DFT code, 6 runs (109 atoms): 175 to 300 s each on 16 vCPUs (AMD EPYC, Intel Xeon).", "levels of the glass in the DFT code, once with HSE06 and twice with dielectric-dependent PBE0, 6 runs (109 atoms): 195 to 388 s each on 16 vCPUs (AMD EPYC, Intel Xeon).", "melt and quench of the insulator on the channel with PET-MAD, 10 runs (299 atoms): 938 to 2,266 s each on 16 vCPUs (AMD EPYC, Intel Xeon).", "r²SCAN relaxation of the stack in the DFT code, 10 runs (389 atoms): 418 to 1,107 s each on 16 vCPUs (AMD EPYC, Intel Xeon)."]}